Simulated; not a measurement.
{"formula": "Hf3Pd2Cu", "space_group": "P4/mmm", "property": "optical response and colour of a metal", "method": {"name": "r²SCAN", "program": "dft", "known_error": "In our tests on 21 metals, its reflectance near 633 nm missed the measured one by 4 percentage points in the median, but by 19 to 28 in copper, TiN and AuAl₂, and in an earlier test by 38 in VN."}, "notes": ["The spectrum is that of independent particles, without local fields or spin–orbit coupling. The free electrons' damping isn't calculated, but taken as 0.1 eV. The transitions between bands are smeared by 0.1 eV, and their lifetimes, which would smooth peaks and dips, are left out.", "A reflectance is a flat surface's at normal incidence, and the colour is that of its mirror reflection in daylight. They and ε are means over polarisations. The film is free-standing and has that mean ε, and the sunlight is AM1.5G. The sphere is far smaller than the wavelength, and a value for a range is a mean over photon energy. The dip is the lowest clear local minimum from 390 to 750 nm, and its place is only rough.", "The lowest plasmon is taken as the first energy at which ε₁ rises through zero with an ε₂ under 2, or under 5 if that zero is sharp. The strongest peak of energy loss can lie far higher. Over 8 eV ε₁ often grazes zero, so the plasmon can be many eV wide, and another zero could have counted. Its energy hasn't been tested against measurement."], "structure": {"cell": {"a": 3.326, "c": 9.544}, "sites": [["Hf", "1a", 0, 0, 0], ["Hf", "2g", 0, 0, 0.3398], ["Pd", "2h", 0.5, 0.5, 0.1694], ["Cu", "1d", 0.5, 0.5, 0.5]], "relaxed_in": "r²SCAN", "starting_structure": "a calculated one from the Alexandria database"}, "values": {"unscreened_plasma_energy_of_free_electrons_eV": 4.53, "least_unscreened_plasma_energy_over_polarisations_eV": 3.75, "polarisation_of_plasmon_and_onset": "across c", "lowest_plasmon_eV": 12.23, "interband_onset_eV": null, "reflectance_percent": {"450 nm": 37, "550 nm": 58, "633 nm": 67, "650 nm": 68}, "permittivity_at_633_nm": {"ε1": -9.8, "ε2": 11}, "dip_in_reflectance": {"wavelength_nm": 400, "reflectance_percent": 23}, "interband_ε2": {"0.5 eV": 120, "0.75 eV": 76, "1 eV": 36, "1.25 eV": 20, "1.5 eV": 17, "2 eV": 10, "3 eV": 4.5, "5 eV": 11}, "plasmonic_quality_−ε1/ε2_at_633_nm": 0.89, "colour_CIELAB": {"L*": 81, "a*": 0, "b*": 23, "C*": 23}, "sunlight_absorbed_by_an_opaque_piece_percent": 35, "daylight_through_a_10_nm_film_percent": 43, "width_of_hyperbolic_range_eV": 0.0, "absorption_of_a_small_sphere_in_water_um2_per_um3": {"400 to 700 nm": 30, "700 to 1350 nm": 4.6}, "mean_interband_ε2_from_800_to_2500_nm": 49}, "ground_state": {"method": "r²SCAN", "program": "dft", "energy_above_hull_meV_per_atom": 95, "magnetic_order": "none"}, "notes_on_the_results": {"notes": ["The free electrons' plasma energy is 4.53 eV (4.9 across c and 3.8 along c). The plasmon is given for light polarised across c, where the crystal conducts best. That polarisation's ε₁ first rises through zero at 2.86 eV, but with an ε₂ of 4.6 that is too damped to count as a plasmon. With such a loss a zero counts only if its width is under a fifth of its energy, and this one's width is 0.79 eV. The lowest zero that is sharp, or has little loss, is the plasmon at 12.23 eV.", "Up to 8 eV, the mean ε₂ of the transitions between bands has a local peak of 12 at 4.5 eV. For light polarised across c, the ε₂ of the transitions between bands is already over 1 at 0.3 eV, the lowest energy that is looked at, so no onset is given. A clear window, in which it stays under 1 just above the plasmon, is looked for only where the plasmon lies under 5 eV.", "At 633 nm, depending on the polarisation, it reflects 65% across c and 71% along c, a contrast of 6 points.", "Between 0.5 and 5 eV, a small sphere of it in water absorbs with its most prominent peak at 2.72 eV, where its cross-section for each volume is 45 μm² per μm³ and ε is −1.6 + 5.3i for the polarisation that absorbs most. The sphere's plasmon needs ε₁ near −3.5 and a small ε₂.", "From 5.12 eV to 5.72 eV, ε₁ is negative for one polarisation and positive for another, and that is the widest of several such stretches. But to count as hyperbolic it has to be larger in size than ε₂ in both, and no such range is 0.05 eV wide. Within that stretch it comes nearest at 5.24 eV, where ε is 1.2 + 10i across c and −0.71 + 9.9i along c."]}, "run_times": {"this_property": ["r²SCAN single point with independent-particle optics (6 atoms, 588 k-points, 147-point k-mesh for the optics, 126 bands, k·p interpolation between the k-points): 38 s on 4 vCPUs (AMD EPYC)."]}}